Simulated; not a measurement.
{"formula": "Mn2GaS4", "space_group": "Fd-3m", "property": "optical response and colour of a metal", "method": {"name": "r²SCAN", "program": "dft", "known_error": "In our tests on 21 metals, its reflectance near 633 nm missed the measured one by 4 percentage points in the median, but by 19 to 28 in copper, TiN and AuAl₂, and in an earlier test by 38 in VN."}, "notes": ["The spectrum is that of independent particles, without local fields or spin–orbit coupling. The free electrons' damping isn't calculated, but taken as 0.1 eV. The transitions between bands are smeared by 0.1 eV, and their lifetimes, which would smooth peaks and dips, are left out.", "A reflectance is a flat surface's at normal incidence, and the colour is that of its mirror reflection in daylight. They and ε are means over polarisations. The film is free-standing and has that mean ε, and the sunlight is AM1.5G. The sphere is far smaller than the wavelength, and a value for a range is a mean over photon energy. The dip is the lowest clear local minimum from 390 to 750 nm, and its place is only rough.", "These are the figures of the magnetic order that is given, and can change much with that order. The plasma energy and colour can be far off if the moments are false.", "The lowest plasmon is taken as the first energy at which ε₁ rises through zero with an ε₂ under 2, or under 5 if that zero is sharp. The strongest peak of energy loss can lie far higher.", "The remaining notes are on the crystal's structure and ground state.", "Without a U, r²SCAN can turn an insulating sulfide or selenide with moments into a metal, as r²SCAN did GaV₄S₈ in our tests, though most such metals had no gap in HSE06 either.", "r²SCAN can give a metal moments that are too large, or that the real one lacks, and can choose the wrong order."], "structure": {"origin_choice": 2, "cell": {"a": 10.213}, "sites": [["Mn", "16c", 0, 0, 0], ["Ga", "8b", 0.375, 0.375, 0.375], ["S", "32e", 0.2446, 0.2446, 0.2446]], "relaxed_in": "r²SCAN", "starting_structure": "a calculated one from the Alexandria database"}, "values": {"unscreened_plasma_energy_of_free_electrons_eV": 1.97, "lowest_plasmon_eV": 1.13, "interband_onset_eV": null, "width_of_clear_window_above_plasmon_eV": 0.0, "reflectance_percent": {"450 nm": 24, "550 nm": 18, "633 nm": 8, "650 nm": 16}, "permittivity_at_633_nm": {"ε1": 2.0, "ε2": 1.5}, "dip_in_reflectance": {"wavelength_nm": 630, "reflectance_percent": 8}, "interband_ε2": {"0.5 eV": 23, "0.75 eV": 10, "1 eV": 3.4, "1.25 eV": 1.9, "1.5 eV": 5.3, "2 eV": 0.99, "3 eV": 4.3, "5 eV": 7.4}, "colour_CIELAB": {"L*": 48, "a*": -7, "b*": -14, "C*": 16}, "sunlight_absorbed_by_an_opaque_piece_percent": 72, "daylight_through_a_10_nm_film_percent": 82, "absorption_of_a_small_sphere_in_water_um2_per_um3": {"400 to 700 nm": 7.1, "700 to 1350 nm": 13}, "mean_interband_ε2_from_800_to_2500_nm": 7.2}, "ground_state": {"method": "r²SCAN", "program": "dft", "energy_above_hull_meV_per_atom": 35, "magnetic_order": "ferromagnetic"}, "notes_on_the_results": {"notes": ["With the transitions between bands, the lowest plasmon lies at 1.13 eV, where the mean ε₁ rises through zero and ε₂, with the free electrons' part, is 2.3. With such a loss a zero counts only if its width is under a fifth of its energy, and this one's width is 0.19 eV, which depends on the assumed damping.", "Up to 8 eV, the mean ε₂ of the transitions between bands has local peaks of 5.8 at 1.6 eV, 7.3 at 3.3 eV and 8.3 at 4.6 eV. It is already over 1 at 0.3 eV, the lowest energy that is looked at, so no onset is given. But it falls under 1 higher up. Counting only energies below 5 eV, it stays there longest from 2.00 eV, and that stretch ends at 2.21 eV. It is over 1 at the plasmon, so no clear window, in which it would stay under 1, opens there.", "Between 0.5 and 5 eV, a small sphere of it in water absorbs with its most prominent peak at 1.03 eV, where its cross-section for each volume is 29 μm² per μm³ and ε is −2.4 + 3.4i. By 5 eV that cross-section has risen further, to 36. The sphere's plasmon needs ε₁ near −3.5 and a small ε₂."]}, "run_times": {"this_property": ["r²SCAN single point with independent-particle optics (14 atoms, 8×8×8 k-mesh, 175 bands, k·p interpolation between the k-points, spin-polarised): 44 s on 16 vCPUs (AMD EPYC)."]}}